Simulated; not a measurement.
{"formula": "LaZrSb", "space_group": "I4/mmm", "property": "altermagnetism and spin splitting", "method": {"name": "r²SCAN+rVV10", "program": "dft", "known_error": "Its classing of a given order agreed with a second analysis for all 137 antiferromagnets in our tests, so it is as sure as the calculated order and structure."}, "notes": ["These values belong to the calculated collinear order, which may well not be the real one, and another order would have others.", "The values leave out spin–orbit coupling.", "The remaining notes are on the crystal's structure and ground state.", "r²SCAN+rVV10 can give a metal moments that are too large, or that the real one lacks, and can choose the wrong order."], "structure": {"cell": {"a": 4.366, "c": 17.593}, "sites": [["La", "4e", 0, 0, 0.1786], ["Zr", "4c", 0, 0.5, 0], ["Sb", "4e", 0, 0, 0.3786]], "relaxed_in": "r²SCAN+rVV10", "starting_structure": "a calculated one from the Alexandria database"}, "values": {"is_altermagnet": false, "largest_spin_moment_within_a_sphere_μB": 0.21}, "ground_state": {"method": "r²SCAN+rVV10", "program": "dft", "energy_above_hull_meV_per_atom": 51, "magnetic_order": "antiferromagnetic"}, "notes_on_the_results": {"notes": ["In the calculated order, spins are parallel out to 6.17 Å, and opposed in all of the La–La pairs at 6.28 Å and in none at 7.35 Å. The real crystal's pattern can be another.", "It isn't an altermagnet, since a translation takes one spin's atoms to the other's, which makes the two spins' bands the same at every k-point. None of the orders that were searched is one."]}}